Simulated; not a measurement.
{"formula": "LiCd4F10", "space_group": "C2/m", "property": "band gap", "method": {"name": "HSE06, without phonons or spin–orbit coupling", "program": "dft", "known_error": "We have no test on such magnets, and in our tests on 44 magnetic insulators of 3d metals HSE06 missed the measured gap by 0.7 eV on average."}, "notes": ["The least direct gap is taken within one spin.", "HSE06's band edges were sought on its k-mesh, at points where the ground state's bands lie at or near their edges, and where its own levels pointed to a narrower gap. So a place that symmetry doesn't fix is usually taken from those bands, and is only rough.", "Coordinates of k are in the reciprocal axes of the conventional cell.", "The remaining notes are on the crystal's structure and ground state.", "r²SCAN can choose the wrong magnetic order, or give one to a crystal that really has none."], "caution": "The crystal's structure or ground state is in some doubt; see the notes after the results.", "structure": {"cell": {"a": 6.592, "b": 3.786, "c": 14.956, "beta": 95.85}, "sites": [["Li", "2a", 0, 0, 0], ["Cd", "4i", 0.1914, 0, 0.6051], ["Cd", "4i", 0.4258, 0, 0.1849], ["F", "4i", 0.0787, 0, 0.1302], ["F", "4i", 0.1541, 0, 0.4477], ["F", "4i", 0.2288, 0, 0.7625], ["F", "4i", 0.3736, 0, 0.027], ["F", "4i", 0.4631, 0, 0.3422]], "relaxed_in": "r²SCAN", "starting_structure": "a calculated one from the Alexandria database"}, "values": {"band_gap_eV": 3.45, "gap_type": "indirect", "valence_top_at": "near k = (0.71, 0.25, −0.38)", "conduction_bottom_at": "near k = (0.31, 0, −0.53)", "least_direct_gap_eV": 3.52, "least_direct_gap_at": "near k = (0.73, 0.2, −0.37)", "sizes_of_the_largest_moments_within_atomic_spheres_μB": {"F": 0.48}}, "ground_state": {"method": "r²SCAN", "program": "dft", "energy_above_hull_meV_per_atom": 34, "band_gap_eV": 1.75, "magnetic_order": "ferromagnetic", "kind_of_order_is_decided_in_this_method": false}, "notes_on_the_results": {"notes": ["Both edges belong to the minority spin.", "The remaining notes are on the crystal's structure and ground state.", "The crystal's relaxation began in space group R-3m with 15 atoms in the primitive cell, and didn't keep that symmetry.", "The magnetic order is undecided, since an order that lay near or below parallel spins in rougher runs has no final run on this structure."]}, "run_times": {"this_property": ["HSE06 single point with band energies (15 atoms, 48 k-points, bands at 8 k-points, spin-polarised): 65 s on 16 vCPUs (Intel Xeon)."]}}